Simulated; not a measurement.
{"material": "amorphous Hf₃₆Al₃₃Si₃₁ oxide", "nominal_atomic_percent": {"Al": 11.64, "Hf": 12.7, "O": 64.73, "Si": 10.93}, "how_its_cells_were_made": "The learned potential PET-MAD-S 1.6 cooled 6 melts of about 102 atoms (starting temperature 4200 to 4500 K) at 92 to 98 K/ps, with its pressure corrected to DFT's, to 45% of their starting temperature, and then to 300 K in a few ps. VASP, in r²SCAN+rVV10 without spin, then relaxed each glass's atoms and volume at 0 K. Springs kept the hot anions from pairing. So fast a quench leaves more disorder than a real glass has, and the composition may really crystallise or unmix.", "cell": "Number 4 of 6. One cell's values scatter about the glass's.", "atoms_in_the_cell": {"Al": 12, "Hf": 13, "O": 66, "Si": 11}, "structure": {"method": "A learned potential's quench, last relaxed in r²SCAN+rVV10 by our DFT code.", "cubic_cell_side_angstrom": 10.993, "positions_angstrom": {"Al": [[8.82, 2.89, 7.6], [5.55, 5.4, 6.51], [6.53, 8.31, 2.65], [2.63, 4.98, 5.22], [9.73, 4.04, 1.27], [4.06, 2.19, 8.54], [3.73, 2.56, 5.76], [10.29, 9.38, 1.38], [8.21, 4.41, 5.31], [2.51, 5.0, 8.46], [6.67, 1.42, 6.43], [1.2, 7.65, 1.75]], "Hf": [[5.86, 4.13, 9.73], [0.85, 2.62, 3.31], [6.39, 1.16, 0.26], [2.48, 4.48, 0.54], [5.0, 10.76, 4.0], [8.23, 5.89, 8.27], [6.88, 8.83, 6.14], [5.34, 9.39, 9.49], [0.18, 6.39, 10.2], [9.31, 8.22, 4.29], [10.89, 5.89, 6.44], [10.5, 9.59, 7.1], [4.12, 3.14, 2.78]], "O": [[3.46, 6.63, 4.64], [1.78, 5.13, 6.84], [0.2, 2.55, 5.17], [7.07, 10.65, 9.95], [6.7, 5.54, 0.39], [0.85, 8.77, 8.36], [2.6, 3.32, 4.35], [10.03, 5.05, 10.94], [3.05, 1.59, 9.87], [5.86, 7.77, 10.41], [2.81, 7.74, 2.39], [7.65, 7.85, 1.39], [7.95, 7.33, 6.96], [6.48, 0.0, 5.41], [9.39, 9.42, 2.85], [0.85, 0.75, 3.09], [4.93, 1.85, 6.95], [0.94, 9.37, 2.19], [5.93, 9.96, 2.53], [2.68, 8.14, 6.62], [3.95, 3.97, 8.55], [5.84, 4.04, 2.68], [3.47, 9.13, 8.95], [4.77, 9.04, 5.08], [10.86, 7.99, 0.43], [5.33, 7.04, 2.69], [0.44, 0.19, 6.49], [7.83, 2.76, 5.94], [7.92, 0.9, 1.48], [4.19, 4.36, 5.9], [10.21, 10.81, 0.5], [2.35, 6.73, 8.91], [9.49, 5.61, 4.52], [10.4, 6.28, 8.31], [4.74, 10.8, 10.83], [8.33, 6.98, 9.93], [6.77, 5.23, 5.35], [2.26, 2.91, 1.78], [6.14, 5.46, 8.21], [10.16, 2.36, 1.34], [1.02, 5.46, 4.6], [2.28, 2.13, 6.82], [2.34, 0.13, 0.98], [4.33, 4.39, 0.11], [10.96, 4.41, 2.54], [7.94, 3.89, 8.83], [9.33, 10.18, 8.56], [7.82, 1.23, 7.82], [8.86, 9.52, 5.79], [8.8, 1.45, 10.14], [6.11, 9.61, 7.74], [5.61, 2.14, 9.51], [9.27, 4.64, 6.76], [8.35, 4.47, 2.22], [7.34, 8.06, 4.21], [3.1, 10.53, 3.46], [1.48, 4.53, 9.79], [3.37, 5.14, 2.57], [4.55, 1.69, 1.3], [1.57, 6.22, 0.76], [10.75, 7.79, 5.86], [5.14, 7.13, 6.55], [10.52, 2.38, 7.65], [10.85, 7.1, 2.93], [4.6, 1.83, 4.28], [6.85, 3.16, 0.43]], "Si": [[7.18, 7.1, 0.06], [6.91, 4.35, 1.55], [0.63, 1.82, 6.59], [3.96, 7.81, 5.72], [9.33, 1.11, 0.69], [3.82, 6.66, 2.93], [1.87, 10.65, 2.47], [3.53, 0.84, 0.21], [8.3, 0.29, 9.07], [2.35, 8.23, 8.24], [10.81, 5.65, 3.55]]}}, "density": {"method": "The volume that VASP's r²SCAN+rVV10 gave after the learned potential's quench.", "known_error": "It was 4% from the measured density (root mean square) in 45 oxide glasses and dense films.", "g_per_cm3": 5.01}, "thermal_conductivity": {"method": "Calculated by the harmonic theory of Allen and Feldman, in r²SCAN+rVV10 without spin, by our plane-wave PAW DFT code. That relaxed the cell's atoms again at its volume, to 0.003 eV/Å, and found its force constants by perturbation theory, at 500 eV and Γ. They were interpolated to 4×4×4 wavevectors, with the long-ranged forces of the Born charges. A mode's diffusivity sums its couplings to the others by the heat flux, and we gave that sum's delta function a Gaussian's standard deviation of 1.3 meV, which is four spacings of the lower half of the modes. The modes have Bose–Einstein statistics, and the structure is frozen at every temperature. Anharmonicity, the long free paths of sound waves, any electrons' heat and a film's interfaces are left out.", "known_error": "It usually reads low, and it failed its check on films. For about 55 bulk oxide glasses at room temperature, it gave a median 0.8 of the measured value, and 0.65 to 1.1 for eight in ten. About a quarter of those were measured as diffusivities, which we multiplied by our own heat capacities. For 19 oxide and nitride films the median was 0.8 too, but that range was 0.5 to 1.6, and it predicted the changes between one laboratory's films no better than assuming none. In–Zn and In–Ga–Zn oxides read 0.45 to 0.75, and no oxide of Hf or Zr could be checked. Other temperatures are nearly unchecked, and the cold values can be much lower still, as Si₃N₄'s was at 100 K.", "at_300_k_w_per_m_k": 0.703, "along_x_y_and_z_at_300_k_w_per_m_k": [0.735, 0.694, 0.679], "by_temperature_w_per_m_k": {"100 K": 0.34, "150 K": 0.475, "200 K": 0.574, "250 K": 0.648, "300 K": 0.703, "400 K": 0.776, "500 K": 0.82, "600 K": 0.848}}, "dielectric_response": {"method": "Perturbation theory in r²SCAN+rVV10 by our DFT code, on a shifted 2×2×2 mesh, with the ions' part from the harmonic modes at Γ. One soft mode can dominate that part in a cell.", "known_error": "These weren't themselves checked against measurements. In 356 oxide cells both constants were a median 2% above those of a method in VASP, whose static constant erred by about 25% against measured oxides. That one was 1.6 to 1.8 times too high for five of nine films with much La or Zr, and only 0.4 to 0.6 of the four highest measured constants, those of Nb₂O₅, SrTa₂O₆, LaLuO₃ and a bismuth borate.", "electronic_dielectric_constant": 3.02, "static_dielectric_constant": 9.42, "mean_born_charges_e": {"Al": 2.85, "Hf": 4.44, "O": -1.96, "Si": 3.38}}, "run_times": ["r²SCAN+rVV10 relaxation, perturbation theory with a field and Allen–Feldman sums in our DFT code (102 atoms): 561 s on 16 vCPUs (AMD EPYC)."]}